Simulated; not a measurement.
{"formula": "NaLi2NpS4", "space_group": "I-4m2", "property": "refractive index and optical absorption", "method": {"name": "r²SCAN by independent particles, moved to HSE06's gap, without excitons, local fields, phonons or spin–orbit coupling", "program": "dft", "known_error": "In our test on PbTe, whose gap spin–orbit coupling nearly closes, this method falsely made it a solar cell of 28% efficiency."}, "notes": ["In a magnet one shift for all transitions is crude, and those within an ion's own shell, which colour many such crystals, are missing. Its magnetic order, with its orbitals, has less symmetry than the given structure, and so adds to any difference between polarisations. Domains, or warmth, would average that part out. With Np, spin–orbit coupling could lower the edge by anything from almost nothing to about 1.2 eV, and no value from this spectrum is corrected for that. If p, d or f levels of Np form a band edge, spin–orbit coupling mixes them, which can brighten a weak or forbidden transition, though not one that parity forbids. r²SCAN misplaces the f levels of Np, so the transitions from or to them are unreliable.", "Spin–orbit coupling, which is left out, splits a partly filled f shell, and may change the gap and this spectrum markedly.", "The onsets share the error of HSE06's gap. We have no test on such magnets, and in our tests on four magnetic dioxides of actinides HSE06 missed the measured gap by 0.3 eV on average.", "The remaining notes are on the crystal's structure and ground state.", "A partly filled 5f shell has several states in r²SCAN, and a calculation can end in one that is up to 0.1 eV per atom above the lowest, with another gap and another ranking of the magnetic orders.", "The ground state's moments on neptunium are the spins alone, without the orbital moments that spin–orbit coupling brings. The real moments on neptunium, and their order, may be quite different, or they may vanish.", "r²SCAN puts the filled 5f levels of neptunium too high and the empty ones too low, so the real gap may be much wider than r²SCAN's.", "With spin–orbit coupling a gap in r²SCAN is usually too narrow, so it needn't be nearer the real one than the gap without.", "r²SCAN can choose the wrong magnetic order, or give one to a crystal that really has none."], "caution": "Some of these results are doubtful; see the notes after them.", "structure": {"cell": {"a": 5.427, "c": 10.816}, "sites": [["Na", "2a", 0, 0, 0], ["Li", "2b", 0, 0, 0.5], ["Li", "2c", 0, 0.5, 0.25], ["Np", "2d", 0, 0.5, 0.75], ["S", "4e", 0, 0, 0.2591], ["S", "4f", 0, 0.5, 0.5207]], "relaxed_in": "r²SCAN", "starting_structure": "a calculated one from the Alexandria database"}, "values": {"refractive_index_at_long_wavelengths": 2.66, "electronic_permittivity": 7.1, "refractive_index_at_589_nm": 3.15, "refractive_index_at_589_nm_by_polarisation": {"across c": 3.07, "along c": 3.3}, "birefringence_at_long_wavelengths": 0.318, "birefringence_at_589_nm": 0.631, "abbe_number": null, "onset_of_direct_absorption_at_1_per_μm_eV": 1.68, "onset_above_band_gap_eV": 0.11, "onset_of_direct_absorption_at_10_per_μm_eV": 1.73, "direct_absorption_at_589_nm_per_μm": 20, "efficiency_of_an_ideal_solar_cell_0.5_μm_thick_by_direct_absorption_percent": 27.2}, "ground_state": {"method": "r²SCAN", "program": "dft", "energy_above_hull_meV_per_atom": 91, "magnetic_order": "antiferromagnetic", "kind_of_order_is_decided_in_this_method": false}, "notes_on_the_results": {"notes": ["Spin–orbit coupling takes much of r²SCAN's gap, so this spectrum, which lacks it, may be far from the real one.", "Every transition is moved up by 0.58 eV, which makes the least direct gap 1.66 eV, as in HSE06. The band gap in HSE06 is 1.57 eV, and without phonons nothing is absorbed between the two.", "The transition across r²SCAN's least direct gap is weak: its Kane energy 2|p|²/m is 0.03 eV, as a mean over polarisations (0.02 across c and 0.05 along c). No transition at that point up to 3.0 eV higher has a mean Kane energy of 1 eV. But absorption is strong just above that gap, so the transition across the least direct gap doesn't describe the edge.", "The polarisations' onsets lie close together: their spread, from where one reaches 1 per μm to where all do, is 0.05 eV.", "Up to 9 eV, the mean ε₂, smoothed by 0.1 eV, has peaks of 5.2 at 2.2 eV, 6.4 at 3.8 eV and 5.3 at 6.1 eV.", "Light of 589 nm lies above the direct gap, so the index there is the real part of a complex one, which we haven't tested and which can change fast with the wavelength. The mean index doesn't rise from 656 nm to 486, where it is 3.14 and 2.61, so it has no Abbe number.", "Sunlight (AM1.5G) offers 26.6 mA/cm² above the band gap of 1.57 eV, of which a film 500 nm thick on a mirror, with no reflection at its front, absorbs 23.3 by direct transitions. With only the radiative loss of a perfect absorber with that gap, a film's efficiency would be 27.2%.", "The order of its spins splits polarisations that the given structure makes alike, so the spread of the onsets is unsure, and the birefringence may owe something to that order.", "The remaining notes are on the crystal's structure and ground state.", "The magnetic order is undecided, since the states that were compared may fill their orbitals differently.", "In its magnetic order, a distortion strains the crystal by up to 0.4%, which is averaged out in the structure that is given."]}, "run_times": {"this_property": ["HSE06 single point with band energies, 2 runs (16 atoms, 24 k-points, bands at 8 k-points, spin-polarised): 5.2 to 7.3 min each on 16 vCPUs (Intel Xeon).", "PBEsol+U single point, 3 runs (16 atoms, 12 k-points, spin-polarised): 22 s to 1.7 min each on 4 vCPUs (Intel Xeon), summing to 2.8 min.", "PBEsol+U search for the lowest filling of the orbitals (16 atoms, 12 k-points, spin-polarised, light settings): 2.1 min on 4 vCPUs (Intel Xeon).", "r²SCAN single point with independent-particle optics, 2 runs (16 atoms, 120 k-points, spin-polarised): 72 s (1 k-point for the optics, 47 empty bands) and 15 min (86 empty bands, k·p interpolation between the k-points) on 16 vCPUs (Intel Xeon).", "Together these used 8.0 vCPU-hours."]}}